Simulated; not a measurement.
{"formula": "Fr2NaTmCl6", "space_group": "Fm-3m", "property": "band gap", "method": {"name": "HSE06, without phonons or spin–orbit coupling, but for the values that name the coupling", "program": "our DFT code", "known_error": "In our tests on 19 halides to which it gave over 6 eV, HSE06 was 2 eV narrower than the measured gap on average."}, "notes": ["Real 4f levels can lie within the gap, and absorb light below it.", "The remaining notes are on the crystal's structure and ground state.", "Nearly all the compounds of Fr from which the hull is built are copies of like elements' compounds, so a missing competing phase is likelier than usual.", "Tm is calculated as trivalent, with its 4f electrons held in the core, so their moment and levels are left out. Its PAW file is pslibrary's, regenerated with an added f projector that was set by agreement with VASP.", "Tm's empty 4f level may really lie below the conduction band, and narrow the gap.", "The ground state's values with spin–orbit coupling are our DFT code's without it, plus the changes that VASP finds in r²SCAN, since our DFT code can't add it with our PAW files that hold 4f electrons in the core."], "values": {"band_gap_eV": 6.74, "gap_type": "direct", "valence_top_at": "Γ", "conduction_bottom_at": "Γ", "least_direct_gap_eV": 6.74, "band_gap_with_spin_orbit_eV": 6.64, "least_direct_gap_with_spin_orbit_eV": 6.64}, "structure": {"cell": {"a": 10.636}, "sites": [["Fr", "8c", 0.25, 0.25, 0.25], ["Na", "4a", 0, 0, 0], ["Tm", "4b", 0.5, 0.5, 0.5], ["Cl", "24e", 0.2572, 0, 0]], "relaxed_in": "r²SCAN+rVV10", "starting_structure": "a guess, made by putting other elements into another crystal's structure, with its cell estimated from like compounds, by learned potentials and a fit to DFT's volumes"}, "ground_state": {"method": "r²SCAN+rVV10", "program": "our DFT code", "energy_above_hull_meV_per_atom": 0, "band_gap_eV": 5.9, "band_gap_with_spin_orbit_eV": 5.8, "magnetic_order_without_4f_moments": "none"}, "notes_on_the_results": {"notes": ["The gap with spin–orbit coupling is HSE06's, less the 0.10 eV that the coupling takes from the gap in VASP's r²SCAN on this structure. That is only an estimate. The least direct gap with it is estimated in the same way. The coupling can't be added in our DFT code, since our PAW files with 4f electrons in the core are only scalar-relativistic."]}, "run_times": {"this_property": ["Our DFT code, HSE06 single point with band energies (10 atoms, 16 k-points, bands at 2 k-points): 43 s on 16 vCPUs (AMD EPYC)."]}}